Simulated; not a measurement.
{"formula": "Rb2PbZn2Se4", "space_group": "C2/m", "property": "effective masses", "method": {"name": "r²SCAN+rVV10 without spin–orbit coupling or phonons, as the bare bands' conductivity masses, averaged over each edge's carriers at 300 K", "program": "The DFT code and BoltzTraP2 26.3.1", "known_error": "Without spin–orbit coupling, masses in compounds of Tl, Pb, Bi, Po or At can be far off, and in our tests on two lead chalcogenides were about four times the measured ones or more."}, "notes": ["A carrier's mass is the harmonic mean over directions.", "The distance to the next band is the least at one k-point, among the states within 0.1 eV of the edge.", "Spin–orbit coupling on its heavy atoms can change the masses markedly.", "Coordinates of k are in the reciprocal axes of the conventional cell.", "The remaining notes are on the crystal's structure and ground state.", "Without spin–orbit coupling, the gap in r²SCAN+rVV10 of a compound of Pb, Bi or Po can be far wider than the real one, as it is in PbTe and Bi₂Te₃.", "With spin–orbit coupling a gap in r²SCAN+rVV10 is usually too narrow, so it needn't be nearer the real one than the gap without."], "values": {"electron_mass_mₑ": 0.48, "electron_masses_by_direction_mₑ": {"at 7° from a": 0.2, "along b": 0.9, "at 7° from the normal to the ab plane": 3.8}, "electron_density_of_states_mass_mₑ": 0.88, "effective_density_of_conduction_states_at_300_K_per_cm3": 2.1e+19, "conduction_bottom_at": "zone-boundary point k = (0, 0, 0.5)", "distance_to_the_next_conduction_band_eV": 0.19, "hole_mass_mₑ": 0.97, "hole_masses_by_direction_mₑ": {"along b": 0.5, "at 6° from c": 1.0, "at 6° from the normal to the bc plane": 8.5}, "hole_density_of_states_mass_mₑ": 2.8, "effective_density_of_valence_states_at_300_K_per_cm3": 1.2e+20, "valence_top_at": "near k = (0.86, 0.18, −0.54)", "distance_to_the_next_valence_band_eV": 0.75}, "structure": {"cell": {"a": 16.161, "b": 4.181, "c": 8.104, "beta": 110.42}, "sites": [["Rb", "4i", 0.1279, 0, 0.5371], ["Pb", "2a", 0, 0, 0], ["Zn", "4i", 0.3276, 0, 0.0257], ["Se", "4i", 0.2079, 0, 0.1661], ["Se", "4i", 0.4714, 0, 0.2465]], "relaxed_in": "r²SCAN+rVV10", "starting_structure": "a calculated one from the Alexandria database"}, "ground_state": {"method": "r²SCAN+rVV10", "program": "dft", "energy_above_hull_meV_per_atom": 20, "magnetic_order": "none"}, "run_times": {"this_property": ["r²SCAN+rVV10 single point with band energies, 6 runs (9 atoms, 36 k-points): from 5 s (bands at 164 k-points) to 18 s (bands at 320 k-points) on 16 vCPUs, summing to 79 s.", "r²SCAN+rVV10 single point with band energies (9 atoms, 36 k-points, bands at 1 k-point): 7 s on 4 vCPUs (Intel Xeon).", "BoltzTraP2, band interpolation and Boltzmann transport (9 atoms, 3 bands, 718 irreducible k-points): 23 s on 4 vCPUs (Intel Xeon).", "Together these used 23 vCPU-minutes."]}}